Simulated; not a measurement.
{"formula": "CuRhSnS4", "space_group": "Imma", "property": "infrared spectrum", "method": {"name": "r²SCAN, from the harmonic vibrations at Γ and the Born charges", "program": "dft", "known_error": "In our tests of r²SCAN on 200 measured infrared and Raman lines of 41 crystals, half of the frequencies were within 1.6% and nine in ten within 7%, soft ones worst, but no intensity was compared with a measurement."}, "notes": ["By symmetry, the optical modes are 5Ag + 2B1g + 4B2g + 4B3g, seen in Raman spectra alone; 8B1u + 6B2u + 6B3u, seen in infrared spectra alone; and 4Au, seen in neither.", "Only a few kinds of bond are examined in naming a mode's motion, so it may also stretch others.", "The lines are at their harmonic, transverse frequencies. Stability away from Γ wasn't calculated. Intensities are areas, averaged over directions and for a mole of the formula as it's written. A relative one has the largest as 100, and is null where symmetry forbids the line. Brackets give the direction of the field that is absorbed. Only the main shares of the kinetic energy are given.", "The values leave out spin–orbit coupling.", "The remaining notes are on the crystal's structure and ground state.", "r²SCAN puts Cu's and Ag's filled d levels too high, so such a compound's gap is typically 0.6 to 1.1 eV too narrow, and can close."], "caution": "Some of these results are doubtful; see the notes after them.", "structure": {"cell": {"a": 7.175, "b": 7.209, "c": 10.108}, "sites": [["Cu", "4e", 0, 0.25, 0.6304], ["Rh", "4c", 0.25, 0.25, 0.25], ["Sn", "4a", 0, 0, 0], ["S", "8h", 0, 0.0265, 0.2498], ["S", "8i", 0.2487, 0.25, 0.4864]], "relaxed_in": "r²SCAN", "starting_structure": "a calculated one from the Alexandria database"}, "values": {"infrared_active_lines": 20, "strongest_line_cm-1": 267, "its_intensity_km_per_mol": 159, "total_intensity_km_per_mol": 946, "highest_polar_longitudinal_frequency_cm-1": 386, "lines": [{"frequency_cm-1": 80, "symmetry": "Au", "relative_intensity": null, "raman_active": false, "kinetic_energy": "Sn 81%"}, {"frequency_cm-1": 87, "symmetry": "B2u (∥ b)", "relative_intensity": 17, "raman_active": false, "kinetic_energy": "Sn 66%"}, {"frequency_cm-1": 92, "symmetry": "B2u (∥ b)", "relative_intensity": 3, "raman_active": false, "kinetic_energy": "Cu 56%, Sn 34%"}, {"frequency_cm-1": 98, "symmetry": "B3g", "relative_intensity": null, "raman_active": true, "kinetic_energy": "Cu 95%"}, {"frequency_cm-1": 107, "symmetry": "B1u (∥ c)", "relative_intensity": 0, "raman_active": false, "kinetic_energy": "Cu 64%, Sn 20%"}, {"frequency_cm-1": 108, "symmetry": "Ag", "relative_intensity": null, "raman_active": true, "kinetic_energy": "Cu 95%"}, {"frequency_cm-1": 113, "symmetry": "B3u (∥ a)", "relative_intensity": 9, "raman_active": false, "kinetic_energy": "Rh 46%, S 27%, Sn 24%"}, {"frequency_cm-1": 115, "symmetry": "B2g", "relative_intensity": null, "raman_active": true, "kinetic_energy": "Cu 95%"}, {"frequency_cm-1": 119, "symmetry": "B3u (∥ a)", "relative_intensity": 4, "raman_active": false, "kinetic_energy": "Cu 61%, Rh 26%"}, {"frequency_cm-1": 147, "symmetry": "B1u (∥ c)", "relative_intensity": 30, "raman_active": false, "kinetic_energy": "Sn 67%, Rh 17%"}, {"frequency_cm-1": 168, "symmetry": "B2u (∥ b)", "relative_intensity": 59, "raman_active": false, "kinetic_energy": "Sn 43%, Rh 24%, Cu 21%"}, {"frequency_cm-1": 169, "symmetry": "Au", "relative_intensity": null, "raman_active": false, "kinetic_energy": "Rh 70%, S 19%"}, {"frequency_cm-1": 185, "symmetry": "B3u (∥ a)", "relative_intensity": 19, "raman_active": false, "kinetic_energy": "Sn 29%, Rh 29%, S 24%"}, {"frequency_cm-1": 186, "symmetry": "B1u (∥ c)", "relative_intensity": 36, "raman_active": false, "kinetic_energy": "Sn 39%, Rh 34%, Cu 15%"}, {"frequency_cm-1": 232, "symmetry": "B1g", "relative_intensity": null, "raman_active": true, "kinetic_energy": "S 100%"}, {"frequency_cm-1": 239, "symmetry": "B1u (∥ c)", "relative_intensity": 56, "raman_active": false, "kinetic_energy": "Rh 61%, Sn 27%"}, {"frequency_cm-1": 265, "symmetry": "B3g", "relative_intensity": null, "raman_active": true, "kinetic_energy": "S 98%"}, {"frequency_cm-1": 267, "symmetry": "B2u (∥ b)", "relative_intensity": 100, "raman_active": false, "kinetic_energy": "S 84%, Sn 16%"}, {"frequency_cm-1": 268, "symmetry": "B1g", "relative_intensity": null, "raman_active": true, "kinetic_energy": "S 100%", "motion": "stretches Rh–S"}, {"frequency_cm-1": 272, "symmetry": "B3g", "relative_intensity": null, "raman_active": true, "kinetic_energy": "S 98%", "motion": "stretches Rh–S"}, {"frequency_cm-1": 276, "symmetry": "B2g", "relative_intensity": null, "raman_active": true, "kinetic_energy": "S 99%", "motion": "stretches Rh–S"}, {"frequency_cm-1": 283, "symmetry": "Au", "relative_intensity": null, "raman_active": false, "kinetic_energy": "S 77%, Rh 23%", "motion": "stretches Rh–S"}, {"frequency_cm-1": 285, "symmetry": "Ag", "relative_intensity": null, "raman_active": true, "kinetic_energy": "S 97%", "motion": "stretches Rh–S and Cu–S"}, {"frequency_cm-1": 291, "symmetry": "B2g", "relative_intensity": null, "raman_active": true, "kinetic_energy": "S 96%", "motion": "stretches Cu–S"}, {"frequency_cm-1": 292, "symmetry": "Ag", "relative_intensity": null, "raman_active": true, "kinetic_energy": "S 99%"}, {"frequency_cm-1": 294, "symmetry": "B1u (∥ c)", "relative_intensity": 16, "raman_active": false, "kinetic_energy": "S 75%, Rh 25%", "motion": "stretches Rh–S"}, {"frequency_cm-1": 294, "symmetry": "B3u (∥ a)", "relative_intensity": 7, "raman_active": false, "kinetic_energy": "S 63%, Rh 35%", "motion": "stretches Rh–S"}, {"frequency_cm-1": 294, "symmetry": "B2u (∥ b)", "relative_intensity": 65, "raman_active": false, "kinetic_energy": "S 65%, Rh 33%", "motion": "stretches Rh–S"}, {"frequency_cm-1": 304, "symmetry": "B1u (∥ c)", "relative_intensity": 8, "raman_active": false, "kinetic_energy": "S 84%", "motion": "stretches Rh–S"}, {"frequency_cm-1": 312, "symmetry": "B3u (∥ a)", "relative_intensity": 38, "raman_active": false, "kinetic_energy": "S 67%, Rh 32%", "motion": "stretches Rh–S"}, {"frequency_cm-1": 319, "symmetry": "Au", "relative_intensity": null, "raman_active": false, "kinetic_energy": "S 90%"}, {"frequency_cm-1": 333, "symmetry": "B3g", "relative_intensity": null, "raman_active": true, "kinetic_energy": "S 100%"}, {"frequency_cm-1": 333, "symmetry": "Ag", "relative_intensity": null, "raman_active": true, "kinetic_energy": "S 100%"}, {"frequency_cm-1": 338, "symmetry": "B2g", "relative_intensity": null, "raman_active": true, "kinetic_energy": "S 100%", "motion": "stretches Rh–S"}, {"frequency_cm-1": 341, "symmetry": "B3u (∥ a)", "relative_intensity": 88, "raman_active": false, "kinetic_energy": "S 76%", "motion": "stretches Cu–S"}, {"frequency_cm-1": 352, "symmetry": "B2u (∥ b)", "relative_intensity": 22, "raman_active": false, "kinetic_energy": "S 87%"}, {"frequency_cm-1": 352, "symmetry": "B1u (∥ c)", "relative_intensity": 13, "raman_active": false, "kinetic_energy": "S 77%"}, {"frequency_cm-1": 376, "symmetry": "Ag", "relative_intensity": null, "raman_active": true, "kinetic_energy": "S 100%", "motion": "stretches Cu–S"}, {"frequency_cm-1": 386, "symmetry": "B1u (∥ c)", "relative_intensity": 4, "raman_active": false, "kinetic_energy": "S 91%"}]}, "ground_state": {"method": "r²SCAN", "program": "dft", "energy_above_hull_meV_per_atom": 0, "magnetic_order": "none"}, "notes_on_the_results": {"notes": ["The second strongest line, at 341 cm⁻¹, is 88% as strong as the strongest, so a small error could make them change places.", "The Born charges, as means over directions and each element's atoms, are 0.42 for Cu, 0.16 for Rh, 3.82 for Sn and −1.10 for S. A line's dipole needn't follow from the mean Born charges, since their principal values run from −0.54 to 1.11 for Rh, from 2.24 to 5.87 for Sn and from −1.63 to −0.27 for S."]}, "run_times": {"this_property": ["r²SCAN DFPT Γ-point phonons, permittivity and Born charges with their ground state (14 atoms, 108 k-points, further k-points of its own for the field's response): 1.8 min on 16 vCPUs (Intel Xeon)."]}}